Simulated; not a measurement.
{"formula": "CaCoRuC2", "space_group": "I-4m2", "property": "orbital make-up of the electronic states", "method": {"name": "r²SCAN, with Löwdin's projections of the states", "program": "our DFT code", "known_error": "In our tests on 61 crystals, our DFT code and VASP agreed within 0.05 eV on a centre and 1 point on a share nine times in ten, but another choice of orbitals often changes a share by 10 to 60% of itself, and typically moves a centre by 0.1 eV, or by 0.3 for an early metal's d and 0.7 for a metal's p."}, "notes": ["Our DFT code projects the states on free atoms' orbitals, made orthogonal by Löwdin's method, and our own script averages over energy, so counts and shares are approximate.", "A shell's centre is the mean energy of the middle 80% of its filled states, over all its element's atoms, and its marks are the means around their 10% and 90% points. Its count includes its share of the bonds, so a formally empty shell has one too.", "Energies are from the Fermi level, and states are counted down to −12 eV, or −17 for C 2p. A shell may have gaps between its marks, so its centre is a mean and needn't be a level. Weight in a distant band can pull a mark far out, and the centre too.", "Densities of states are of both spins, and are converged to about 5%, except beside narrow peaks and in dips. Those at the Fermi level are averaged over about 0.1 eV, so beside a steep edge they take in its tail.", "The rest of the states lies in shells that aren't named, such as most elements' outer s, or in no orbital, as between the atoms. Most metals' empty p shells aren't projected on, so their neighbours' counts and shares take in part of that weight.", "The empty d shell of Ca is projected on for the shares, and not for the counts.", "The d shell of Ca is wide enough to take in part of the neighbours' states, so its weight at the Fermi level can be too high.", "The remaining notes are on the crystal's structure and ground state.", "r²SCAN puts the magnetic metals Cr, Fe and Co too low in energy beside many of their compounds, so one that has been made can seem unstable, most of all where that element is among its competing phases."], "values": {"filled_shells": {"Co 3d": {"electrons_per_atom": 7.8, "centre_eV": -2.22, "lower_mark_eV": -5.0, "upper_mark_eV": -0.7}, "Ru 4d": {"electrons_per_atom": 6.8, "centre_eV": -3.95, "lower_mark_eV": -6.6, "upper_mark_eV": -0.9}, "C 2p": {"electrons_per_atom": 3.4, "centre_eV": -4.66, "lower_mark_eV": -6.5, "upper_mark_eV": -1.8}}, "states_at_the_fermi_level_per_eV_per_atom": 0.36, "mean_states_per_eV_per_atom_in_ranges_from_the_fermi_level": {"−1.5 to 0 eV": 0.71, "−0.3 to 0 eV": 0.4, "0 to 0.3 eV": 0.33, "0 to 1.5 eV": 0.35}, "shares_at_the_fermi_level_percent": {"Co 3d": 29, "C 2p": 29, "Ru 4d": 23, "Ca 3d": 10, "the rest": 9}, "states_at_the_fermi_level_per_eV_per_atom_of_its_element": {"Ca 3d": 0.18, "Co 3d": 0.52, "Ru 4d": 0.41, "C 2p": 0.26}}, "structure": {"cell": {"a": 3.55, "c": 10.176}, "sites": [["Ca", "2a", 0, 0, 0], ["Co", "2c", 0, 0.5, 0.25], ["Ru", "2d", 0, 0.5, 0.75], ["C", "4e", 0, 0, 0.3389]], "relaxed_in": "r²SCAN", "starting_structure": "a guess, made by putting other elements into a structure that a learned potential had relaxed, and scaling its cell"}, "ground_state": {"method": "r²SCAN", "program": "our DFT code", "energy_above_hull_meV_per_atom": 173, "magnetic_order": "none"}, "notes_on_the_results": {"notes": ["Within 1.5 eV of the Fermi level the density of states, per eV and atom and averaged over about 0.1 eV, is highest (1.18) at −1.00 eV. It stays above half of that from −2.03 to −0.73 eV, which reaches beyond those 1.5 eV. Within 1.5 eV of the Fermi level it is lowest (0.24) at +0.70 eV."]}, "run_times": {"this_property": ["Our DFT code, r²SCAN single point with density of states, 2 runs (5 atoms, 11×11×11 k-mesh, 20×20×20 k-mesh for the density of states): 18 s each on 16 vCPUs (AMD EPYC).", "Of these, the runs added for the analysis of the shells (methods run: r²SCAN) used 4.8 vCPU-minutes.", "Of these, the runs added for the analysis of the Fermi level (methods run: r²SCAN) used 4.8 vCPU-minutes.", "A calculation may also rest on runs that weren't added for it."]}}